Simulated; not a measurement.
{"formula": "PtAg5", "space_group": "Cm", "property": "optical response and colour of a metal", "method": {"name": "r²SCAN", "program": "dft", "known_error": "In our tests on 21 metals, its reflectance near 633 nm missed the measured one by 4 percentage points in the median, but by 19 to 28 in copper, TiN and AuAl₂, and in an earlier test by 38 in VN."}, "notes": ["The spectrum is that of independent particles, without local fields or spin–orbit coupling. The free electrons' damping isn't calculated, but taken as 0.1 eV. The transitions between bands are smeared by 0.1 eV, and their lifetimes, which would smooth peaks and dips, are left out.", "A reflectance is a flat surface's at normal incidence, and the colour is that of its mirror reflection in daylight. They and ε are means over polarisations. The film is free-standing and has that mean ε, and the sunlight is AM1.5G. The sphere is far smaller than the wavelength, and a value for a range is a mean over photon energy.", "r²SCAN puts the filled d bands of Ag too high, so any transitions from them begin too low, in a true metal by some tenths of an eV.", "The lowest plasmon is taken as the first energy at which ε₁ rises through zero with an ε₂ under 2, or under 5 if that zero is sharp."], "values": {"unscreened_plasma_energy_of_free_electrons_eV": 7.0, "least_unscreened_plasma_energy_over_polarisations_eV": 6.63, "polarisation_of_plasmon_and_onset": "in the direction in which the crystal conducts best", "lowest_plasmon_eV": null, "interband_onset_eV": null, "reflectance_percent": {"450 nm": 58, "550 nm": 64, "633 nm": 66, "650 nm": 67}, "permittivity_at_633_nm": {"ε1": -10, "ε2": 13}, "interband_ε2": {"0.5 eV": 64, "0.75 eV": 23, "1 eV": 14, "1.25 eV": 12, "1.5 eV": 13, "2 eV": 12, "3 eV": 6.6, "5 eV": 4.1}, "plasmonic_quality_−ε1/ε2_at_633_nm": 0.81, "colour_CIELAB": {"L*": 84, "a*": 1, "b*": 5, "C*": 5}, "sunlight_absorbed_by_an_opaque_piece_percent": 28, "daylight_through_a_10_nm_film_percent": 34, "width_of_hyperbolic_range_eV": 0.0, "absorption_of_a_small_sphere_in_water_um2_per_um3": {"400 to 700 nm": 26, "700 to 1350 nm": 4.4}, "mean_interband_ε2_from_800_to_2500_nm": 21}, "structure": {"cell": {"a": 10.697, "b": 2.862, "c": 6.874, "beta": 105.98}, "sites": [["Pt", "2a", 0, 0, 0], ["Ag", "2a", 0.0564, 0, 0.6132], ["Ag", "2a", 0.3349, 0, 0.6696], ["Ag", "2a", 0.3918, 0, 0.2747], ["Ag", "2a", 0.6676, 0, 0.3321], ["Ag", "2a", 0.7206, 0, 0.9458]], "relaxed_in": "r²SCAN", "starting_structure": "a calculated one from the Alexandria database"}, "ground_state": {"method": "r²SCAN", "program": "dft", "energy_above_hull_meV_per_atom": 18, "magnetic_order": "none"}, "notes_on_the_results": {"notes": ["The free electrons' plasma energy is 7.00 eV (7.4 along b, 7.0 at 4° from a and 6.6 nearly perpendicular to the ab plane). The plasmon is given for light polarised in the direction in which the crystal conducts best. That polarisation's ε₁ first rises through zero at 6.61 eV, but with an ε₂ of 2.7 that is too damped to count as a plasmon. With such a loss a zero counts only if its width is under a fifth of its energy, and this one's width is 6.33 eV. That polarisation has no plasmon up to 24 eV.", "For light polarised in the direction in which the crystal conducts best, the ε₂ of the transitions between bands is already over 1 at 0.3 eV, the lowest energy that is looked at, so no onset is given.", "At 633 nm, depending on the polarisation, the reflectance runs from 62 to 71%, a contrast of 10 points by the unrounded values.", "The absorption of a small sphere of it in water has no strong, clear peak between 0.5 and 5 eV, but rises to 96 μm² per μm³ by 5 eV. The sphere's plasmon needs ε₁ near −3.5 and a small ε₂.", "From 6.44 eV to 6.84 eV, ε₁ is negative for one polarisation and positive for another. But to count as hyperbolic it has to be larger in size than ε₂ in both, and no such range is 0.05 eV wide. Within that stretch it comes nearest at 6.61 eV, where ε is −0.15 + 2.7i at 32° from a and 0.14 + 2.6i at 48° from c."]}, "run_times": {"this_property": ["r²SCAN single point with independent-particle optics (6 atoms, 675 k-points, 95 bands, k·p interpolation between the k-points): 1.7 min on 4 vCPUs (AMD EPYC)."]}}